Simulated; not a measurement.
{"formula": "SrPdGeSi2", "space_group": "I4mm", "property": "orbital make-up of the electronic states", "method": {"name": "r²SCAN, with Löwdin's projections of the states", "program": "our DFT code", "known_error": "In our tests on 61 crystals, our DFT code and VASP agreed within 0.05 eV on a centre and 1 point on a share nine times in ten, but another choice of orbitals often changes a share by 10 to 60% of itself, and typically moves a centre by 0.1 eV, or by 0.3 for an early metal's d and 0.7 for a metal's p."}, "notes": ["Our DFT code projects the states on free atoms' orbitals, made orthogonal by Löwdin's method, and our own script averages over energy, so counts and shares are approximate.", "A shell's centre is the mean energy of the middle 80% of its filled states, over all its element's atoms, and its marks are the means around their 10% and 90% points. Its count includes its share of the bonds, so a formally empty shell has one too.", "Energies are from the Fermi level, and states are counted down to −12 eV, or −17 for Ge 4s, Ge 4p and Si 3p. A shell may have gaps between its marks, so its centre is a mean and needn't be a level. Weight in a distant band can pull a mark far out, and the centre too.", "Densities of states are of both spins, and are converged to about 5%, except beside narrow peaks and in dips. Those at the Fermi level are averaged over about 0.1 eV, so beside a steep edge they take in its tail.", "The rest of the states lies in shells that aren't named, such as most elements' outer s, or in no orbital, as between the atoms. Most metals' empty p shells aren't projected on, so their neighbours' counts and shares take in part of that weight.", "The empty d shell of Sr is projected on for the shares, and not for the counts.", "The d shell of Sr is wide enough to take in part of the neighbours' states, so its weight at the Fermi level can be too high."], "values": {"filled_shells": {"Pd 4d": {"electrons_per_atom": 9.3, "centre_eV": -4.28, "lower_mark_eV": -5.8, "upper_mark_eV": -2.4}, "Ge 4s": {"electrons_per_atom": 1.5, "centre_eV": -8.71, "lower_mark_eV": -11.5, "upper_mark_eV": -3.6}, "Ge 4p": {"electrons_per_atom": 3.0, "centre_eV": -3.48, "lower_mark_eV": -8.1, "upper_mark_eV": -0.8}, "Si 3p": {"electrons_per_atom": 2.8, "centre_eV": -3.61, "lower_mark_eV": -8.2, "upper_mark_eV": -0.8}}, "states_at_the_fermi_level_per_eV_per_atom": 0.32, "mean_states_per_eV_per_atom_in_ranges_from_the_fermi_level": {"−1.5 to 0 eV": 0.38, "−0.3 to 0 eV": 0.3, "0 to 0.3 eV": 0.31, "0 to 1.5 eV": 0.23}, "shares_at_the_fermi_level_percent": {"Si 3p": 40, "Ge 4p": 19, "Pd 4d": 12, "Sr 4d": 12, "Ge 4s": 2, "the rest": 16}, "states_at_the_fermi_level_per_eV_per_atom_of_its_element": {"Sr 4d": 0.18, "Pd 4d": 0.19, "Ge 4s": 0.026, "Ge 4p": 0.31, "Si 3p": 0.32}}, "structure": {"cell": {"a": 4.348, "c": 10.223}, "sites": [["Sr", "2a", 0, 0, 0], ["Pd", "2a", 0, 0, 0.3506], ["Ge", "2a", 0, 0, 0.6025], ["Si", "4b", 0, 0.5, 0.2453]], "relaxed_in": "r²SCAN", "starting_structure": "a calculated one from the Open Quantum Materials Database"}, "ground_state": {"method": "r²SCAN", "program": "our DFT code", "energy_above_hull_meV_per_atom": 27, "magnetic_order": "none"}, "notes_on_the_results": {"notes": ["Within 1.5 eV of the Fermi level the density of states, per eV and atom and averaged over about 0.1 eV, is highest (0.48) at −0.90 eV. Within 1.5 eV of the Fermi level it is lowest (0.18) at +1.10 eV."]}, "run_times": {"this_property": ["Our DFT code, r²SCAN single point with density of states, 2 runs (5 atoms, 9×9×9 k-mesh, 16×16×16 k-mesh for the density of states): 40 to 41 s each on 4 vCPUs (AMD EPYC).", "Of these, the runs added for the analysis of the shells (methods run: r²SCAN) used 2.7 vCPU-minutes.", "Of these, the runs added for the analysis of the Fermi level (methods run: r²SCAN) used 2.7 vCPU-minutes.", "A calculation may also rest on runs that weren't added for it."]}}